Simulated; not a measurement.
{"formula": "YMgIrPd", "space_group": "F-43m", "property": "Bader charges", "method": {"name": "r²SCAN, with Bader's analysis of the density", "program": "our DFT code", "known_error": "In our tests on over 100 crystals, our DFT code's and VASP's mean charges of an element differed by 0.01 e in the median, and by about 0.3 e at most, in perchlorates, where our DFT code's match a calculation with all the electrons."}, "notes": ["A Bader charge is not an oxidation state: in a salt it's usually smaller, and in an alloy it also counts how the atoms share the space.", "Our own script averages the atoms' charges, and gives any maximum of the density on a bond between two like atoms of a non-metal or metalloid to those atoms.", "Electrons between the atoms, as in an electride, count as an atom's unless the density has a maximum there.", "The values leave out spin–orbit coupling."], "values": {"mean_charges_e": {"Y": 1.68, "Mg": 1.58, "Ir": -2.07, "Pd": -1.18}, "mean_basin_volumes_Å3": {"Y": 13.5, "Mg": 5.8, "Ir": 29.6, "Pd": 23.5}}, "structure": {"cell": {"a": 6.617}, "sites": [["Y", "4a", 0, 0, 0], ["Mg", "4b", 0.5, 0.5, 0.5], ["Ir", "4c", 0.25, 0.25, 0.25], ["Pd", "4d", 0.75, 0.75, 0.75]], "relaxed_in": "r²SCAN", "starting_structure": "a calculated one from the Alexandria database"}, "ground_state": {"method": "r²SCAN", "program": "our DFT code", "energy_above_hull_meV_per_atom": 84, "magnetic_order": "none"}, "run_times": {"this_property": ["Our DFT code, r²SCAN single point with Bader charges (4 atoms, 14×14×14 k-mesh): 14 s on 4 vCPUs (Intel Xeon)."]}}